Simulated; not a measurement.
{"formula": "Sr2InOsO6", "space_group": "P2_1/c", "property": "surface energy and band edges", "of": {"face": "(0 0 1)", "terminations": ["O, with 2 Sr at 0.09 Å beneath it as cut", "2 O, with InOs at 0.30 Å beneath it as cut"]}, "method": {"name": "r²SCAN on a slab, with HSE06 for the band edges that are marked so", "program": "dft", "known_error": "Magnets with a gap are untested, and on ten faces of other crystals ionisation energies were on average 0.8 eV too low in r²SCAN and 0.4 eV off in HSE06, and up to 1.7 and 1.1 too low."}, "notes": ["The slab was started in the crystal's magnetic order, and no other was tried at the face.", "The band edges are the crystal's own, and leave out the face's states in the gap, which either side may hold.", "The moments are sizes, for each element's outermost atoms, however deep those lie. Each is within a sphere whose radius is about 0.4 of its atom's shortest bond, so a change in that bond at the face changes the value by that alone.", "The cut breaks 18.4 Sr–O (2.52 to 2.84 Å), 3.1 In–O (2.14 Å) and 3.1 Os–O (1.97 Å) bonds per nm², for the two new faces together.", "The slab's two sides differ, so its energy and stress are their means, and any pair of numbers is in the order of the terminations.", "The slab's atoms weren't shaken in DFT, so any distortion that orders the orbitals at the face may have been missed. In our tests with a U on six faces whose ions have a choice of orbitals, shaking lowered two surface energies, by 12 and 23%.", "The slab is bare and stoichiometric. A learned potential (PET-OMat) chose its cut and starting positions, from which r²SCAN relaxed it, with its middle held. A reconstruction may have been missed.", "The remaining notes are on the crystal's structure and ground state.", "With spin–orbit coupling a gap in r²SCAN is usually too narrow, so it needn't be nearer the real one than the gap without.", "The magnetic orders were compared without spin–orbit coupling, which is strong on Os, and can change which is lowest.", "r²SCAN can choose the wrong magnetic order, or give one to a crystal that really has none."], "caution": "The crystal's structure or ground state is in some doubt; see the notes after the results.", "values": {"mean_surface_energy_J_per_m2": 1.33, "ionisation_energy_eV": [2.87, 4.72], "electron_affinity_eV": [1.57, 3.43], "ionisation_energy_hse06_eV": [3.73, 5.47], "electron_affinity_hse06_eV": [1.23, 2.96], "filled_surface_states_above_valence_top_eV": 0.27, "mean_tensile_surface_stress_averaged_over_directions_N_per_m": 1.5, "outer_atoms_move_out_from_slab_middle_A": [{"O": 0.01}, {"O": {"least": -0.14, "greatest": -0.04}}], "moment_within_spheres_of_topmost_atoms_μB": [{"Os": 1.35}, {"Os": 1.18}], "their_moment_within_spheres_in_the_crystal_μB": [{"Os": 1.38}, {"Os": 1.38}]}, "structure": {"cell": {"a": 5.701, "b": 5.718, "c": 9.858, "beta": 125.16}, "sites": [["Sr", "4e", 0.2566, 0.0318, 0.7502], ["In", "2a", 0, 0, 0], ["Os", "2d", 0.5, 0, 0.5], ["O", "4e", 0.1914, 0.0145, 0.2614], ["O", "4e", 0.263, 0.7049, 0.0361], ["O", "4e", 0.3348, 0.226, 0.0376]], "relaxed_in": "r²SCAN", "starting_structure": "a calculated one from the Materials Project", "slab": {"atoms": 120, "thickness_A": 24.2, "surface_cell": {"a": 8.07, "b": 8.07, "gamma": 90.2}}}, "ground_state": {"method": "r²SCAN", "program": "dft", "energy_above_hull_meV_per_atom": 0, "magnetic_order": "antiferromagnetic"}, "notes_on_the_results": {"notes": ["The values leave out spin–orbit coupling, which takes the crystal's gap from 1.29 to 1.12 eV, and can move both band edges.", "The remaining notes are on the crystal's structure and ground state.", "Learned potentials relaxed some other structures of this formula and put them higher, and DFT didn't calculate them, so one may still be lower.", "The ground state's band edges weren't searched for again with spin–orbit coupling, so its gap with that may be too wide.", "Without a U, the gap in r²SCAN of a compound with moments on an open d shell can be several times too narrow."]}, "run_times": {"this_property": ["The learned potential PET-OMat, first guess at the structure, which DFT may not use (40 atoms): 9 s on 4 vCPUs (AMD EPYC).", "The learned potential PET-OMat, screening and relaxations of candidate slabs, 4 runs: from 2.1 min (at most 96 atoms, 1 face) to 12 min (at most 200 atoms, 8 faces) on 16 vCPUs (AMD EPYC), summing to 24 min.", "r²SCAN single point, 18 runs (spin-polarised): from 19 s (40 atoms, 3×3×3 k-mesh) to 15 min (200 atoms, 9 k-points, cell with vacuum) on 16 vCPUs (AMD EPYC), summing to 92 min.", "r²SCAN single point (200 atoms, 25 k-points, spin-polarised, cell with vacuum): 36 min on 32 vCPUs (Intel Xeon).", "r²SCAN relaxation in a fixed cell, 8 runs (spin-polarised, cell with vacuum): from 84 s (80 atoms, 4 k-points, 7 steps) to 13 min (200 atoms, 4 k-points, 7 steps) on 16 vCPUs (AMD EPYC), summing to 49 min.", "r²SCAN single point, 2 runs (40 atoms, 72 k-points, spin-polarised): 1.9 to 4.8 min each on 4 vCPUs (Intel Xeon).", "r²SCAN single point with band energies, 5 runs (spin-polarised): from 18 s (40 atoms, 16 k-points, bands at 1 k-point) to 27 min (200 atoms, 9 k-points, bands at 14 k-points, cell with vacuum) on 16 vCPUs (AMD EPYC), summing to 71 min.", "HSE06 single point with band energies (40 atoms, 16 k-points, bands at 1 k-point, spin-polarised): 80 s on 32 vCPUs (AMD EPYC).", "HSE06 single point, 4 runs (4 k-points, spin-polarised, cell with vacuum): from 4.2 min (80 atoms) to 19 min (120 atoms) on 16 vCPUs (AMD EPYC), summing to 50 min.", "Together these used 96 vCPU-hours.", "These runs were for 4 cuts of its faces together."]}}